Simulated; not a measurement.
{"material": "amorphous Si₇₄N₁₇O₉ at 2.383 g/cm³", "nominal_atomic_percent": {"N": 17.0, "O": 9.0, "Si": 74.0}, "how_its_cells_were_made": "Learned potentials (NEPs) cooled 6 melts of about 100 atoms (starting temperature 2900 to 3400 K) at 5.1 to 22 K/ps, at the stated density. Of several coolings of each, the amorphous one of lowest energy was annealed by the learned potential PET-MAD. The amorphous ones were 6 from NEP89. VASP, in r²SCAN+rVV10 without spin, then relaxed each glass's atoms at 0 K. Springs hindered gas molecules from forming while it was hot. The density is an input. So fast a quench leaves far more dangling bonds than a real film has, and the composition may really crystallise or unmix.", "cell": "Number 4 of 6. One cell's values scatter about the glass's.", "atoms_in_the_cell": {"N": 18, "O": 9, "Si": 76}, "structure": {"method": "A learned potential's quench, last relaxed in r²SCAN+rVV10 by our DFT code.", "cubic_cell_side_angstrom": 12.081, "positions_angstrom": {"N": [[4.68, 1.99, 3.51], [3.61, 4.55, 4.64], [3.67, 2.09, 6.1], [6.04, 3.68, 5.51], [5.15, 11.5, 2.37], [2.37, 11.81, 11.54], [5.66, 5.88, 7.51], [0.53, 11.26, 1.7], [3.23, 9.18, 6.28], [2.87, 6.44, 6.87], [4.52, 9.09, 3.76], [1.51, 3.94, 6.39], [1.74, 10.11, 4.07], [3.85, 11.63, 4.87], [3.98, 4.15, 7.69], [2.64, 0.24, 2.46], [0.54, 0.66, 4.24], [3.12, 9.85, 1.37]], "O": [[6.83, 5.06, 11.06], [7.67, 2.62, 10.21], [6.16, 7.66, 11.95], [8.81, 3.6, 8.02], [9.4, 4.6, 10.31], [6.33, 3.0, 8.06], [6.77, 5.69, 1.52], [8.51, 3.59, 0.43], [8.57, 6.66, 11.96]], "Si": [[0.22, 9.0, 7.67], [9.54, 10.68, 2.93], [4.55, 9.25, 7.47], [10.06, 3.69, 1.05], [7.53, 11.41, 6.27], [11.61, 2.31, 9.65], [1.41, 2.99, 1.58], [8.33, 8.88, 2.14], [2.74, 3.06, 7.26], [10.1, 4.19, 8.87], [1.95, 10.4, 10.52], [5.41, 2.44, 1.9], [10.22, 6.23, 7.72], [8.07, 3.98, 11.01], [11.07, 5.79, 5.57], [4.09, 0.36, 3.36], [12.03, 3.6, 5.64], [1.28, 11.59, 3.28], [10.38, 1.93, 2.43], [10.51, 5.69, 2.2], [0.49, 10.94, 8.85], [6.58, 0.28, 1.85], [11.92, 0.21, 5.78], [0.29, 2.29, 3.58], [10.57, 0.1, 9.44], [2.01, 7.93, 6.55], [4.49, 3.04, 4.88], [0.91, 6.85, 4.75], [3.72, 0.37, 6.39], [9.73, 11.14, 11.45], [6.45, 9.08, 0.75], [1.81, 1.89, 9.01], [7.02, 6.28, 0.05], [5.51, 11.41, 7.59], [3.35, 9.96, 4.75], [7.95, 0.05, 3.93], [9.66, 7.46, 0.83], [4.45, 5.69, 3.56], [8.87, 9.49, 6.12], [8.98, 0.65, 7.7], [10.62, 8.88, 11.28], [10.93, 11.8, 1.43], [7.18, 11.15, 11.82], [11.92, 3.15, 11.81], [3.57, 2.81, 0.37], [4.69, 9.83, 2.14], [3.31, 0.99, 10.77], [2.96, 6.27, 1.8], [9.12, 5.8, 4.26], [2.37, 5.28, 5.62], [7.48, 3.95, 4.44], [0.85, 8.72, 3.39], [1.06, 6.93, 10.17], [2.1, 8.41, 1.46], [1.57, 0.21, 7.38], [7.76, 2.46, 8.57], [0.83, 8.7, 11.64], [3.93, 9.32, 9.77], [8.32, 7.45, 6.9], [3.98, 5.84, 8.05], [5.64, 4.16, 7.15], [11.17, 7.73, 9.2], [10.67, 8.9, 3.97], [3.29, 5.14, 11.83], [0.92, 5.17, 11.64], [8.97, 2.08, 4.3], [7.96, 7.9, 4.25], [6.22, 4.53, 2.55], [3.45, 6.86, 10.09], [10.38, 1.87, 6.19], [2.22, 11.34, 1.09], [5.99, 7.41, 6.76], [11.13, 10.03, 5.94], [5.49, 7.7, 4.4], [5.31, 11.43, 10.07], [0.81, 5.32, 1.91]]}}, "density": {"method": "It's an input.", "g_per_cm3": 2.38}, "pressure": {"method": "The static pressure at that density, in r²SCAN+rVV10 by our DFT code.", "known_error": "It was within 1.5 GPa of VASP's in 19 films. It depends on the quench, and isn't a prediction of a deposited film's stress.", "gpa": -1.4}, "thermal_conductivity": {"method": "Calculated by the harmonic theory of Allen and Feldman, in r²SCAN+rVV10 without spin, by our plane-wave PAW DFT code. That relaxed the cell's atoms again at its volume, to 0.003 eV/Å, and found its force constants by perturbation theory, at 500 eV and the k-point (¼, ¼, ¼). They were interpolated to 4×4×4 wavevectors, with the long-ranged forces of the Born charges. A mode's diffusivity sums its couplings to the others by the heat flux, and we gave that sum's delta function a Gaussian's standard deviation of 1.2 meV, which is four spacings of the lower half of the modes. The modes have Bose–Einstein statistics, and the structure is frozen at every temperature. Anharmonicity, the long free paths of sound waves, any electrons' heat and a film's interfaces are left out.", "known_error": "It failed its check, and can read far too low. For 17 films of silicon nitride, silicon and carbon at room temperature, it gave a median 0.7 of the measured value, and 0.4 to 1.0 for eight in ten. It told them apart no better than one constant does. Hydrogenated silicon came out at a third of the measured value, and a bulk diamond-like carbon at under a tenth. Three carbon films read 0.8 to 1.5 at room temperature, and 0.4 to 0.9 at 100 K.", "cautions": ["Some of these results are doubtful; see the notes after them."], "at_300_k_w_per_m_k": 0.736, "along_x_y_and_z_at_300_k_w_per_m_k": [0.694, 0.809, 0.705], "by_temperature_w_per_m_k": {"100 K": 0.407, "150 K": 0.557, "200 K": 0.646, "250 K": 0.701, "300 K": 0.736, "400 K": 0.777, "500 K": 0.798, "600 K": 0.81}, "notes_on_the_results": {"cautions": ["In this cell, halving or doubling the Gaussian changes the value at 100 K by 13%."]}}, "dielectric_response": {"method": "Perturbation theory in r²SCAN+rVV10 by our DFT code, on a shifted 2×2×2 mesh, with the ions' part from the harmonic modes at Γ. One soft mode can dominate that part in a cell.", "known_error": "These weren't checked against measurements, and defect levels in a quenched cell's gap can inflate them. In 16 cells the electronic constant was a median 7% above that of a method in VASP, and the static one 11%.", "electronic_dielectric_constant": 11.1, "static_dielectric_constant": 13.3, "mean_born_charges_e": {"N": -3.2, "O": -2.26, "Si": 1.03}}, "run_times": ["r²SCAN+rVV10 relaxation, perturbation theory with a field and Allen–Feldman sums in our DFT code (103 atoms): 926 s on 16 vCPUs (AMD EPYC)."]}